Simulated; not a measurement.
{"formula": "K2MnBr4", "space_group": "P2_1/m", "property": "Bader charges", "method": {"name": "r²SCAN+U+rVV10 (U = 1.7 eV on Mn), with Bader's analysis of the density", "program": "our DFT code", "known_error": "In our tests on over 100 crystals, our DFT code's and VASP's mean charges of an element differed by 0.01 e in the median, and by about 0.3 e at most, in perchlorates, where our DFT code's match a calculation with all the electrons."}, "notes": ["A Bader charge is not an oxidation state: in a salt it's usually smaller, and in an alloy it also counts how the atoms share the space.", "Our own script averages the atoms' charges, and gives any maximum of the density on a bond between two like atoms of a non-metal or metalloid to those atoms.", "The remaining notes are on the crystal's structure and ground state.", "In our tests on five chlorides and bromides, the gap in r²SCAN with a U was up to 1.5 eV too narrow.", "r²SCAN+U+rVV10 can choose the wrong magnetic order, or give one to a crystal that really has none."], "values": {"mean_charges_e": {"K": 0.86, "Mn": 1.28, "Br": -0.75}, "mean_basin_volumes_Å3": {"K": 22.2, "Mn": 14.6, "Br": 43.2}}, "structure": {"cell": {"a": 7.398, "b": 7.396, "c": 8.925, "beta": 108.2}, "sites": [["K", "2e", 0.2182, 0.25, 0.0554], ["K", "2e", 0.2577, 0.25, 0.5639], ["Mn", "2e", 0.7687, 0.25, 0.1978], ["Br", "2e", 0.5761, 0.25, 0.3819], ["Br", "2e", 0.5804, 0.25, 0.9115], ["Br", "4f", -0.0025, 0.4937, 0.7415]], "relaxed_in": "r²SCAN+U+rVV10 (U = 1.7 eV on Mn)", "starting_structure": "a calculated one, made by putting other elements into a structure from the Materials Project or the Crystallography Open Database and relaxing it with the learned potential PET-OMat"}, "ground_state": {"method": "r²SCAN+U+rVV10", "program": "our DFT code", "energy_above_hull_meV_per_atom": 34, "magnetic_order": "antiferromagnetic"}, "run_times": {"this_property": ["Our DFT code, r²SCAN+U+rVV10 single point with Bader charges (28 atoms, 45 k-points, spin-polarised): 1.7 min on 16 vCPUs (Intel Xeon)."]}}